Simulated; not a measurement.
{"title": "Selective deposition: Ru(acac)₂(CO)₂ [bis(acetylacetonato)dicarbonylruthenium] on a layer of the inhibitor Hacac [acetylacetone (enol)] on amorphous Si₃N₄ with 4.3 NH₂ and 4.3 NH per nm²", "layer": {"each_molecule_binds_by": "Hacac + NH₂* → C₅H₇O₂* + NH₃", "molecules_in_the_full_cell": 4, "molecules_per_nm2": 3.4, "note": "The layer is taken as given here, whether or not it would form and last at a process's temperature."}, "notation": "A star marks what is bound to the surface, and an inhibitor's group is written as its formula in square brackets.", "series": [{"series": "Selective deposition: Ru(acac)₂(CO)₂ [bis(acetylacetonato)dicarbonylruthenium] on a layer of Hacac [acetylacetone (enol)] on each surface", "what_changes": "the surface"}, {"series": "Selective deposition: each precursor on a layer of Hacac [acetylacetone (enol)] on amorphous Si₃N₄ with 4.3 NH₂ and 4.3 NH per nm²", "what_changes": "the precursor"}, {"series": "Selective deposition: Ru(acac)₂(CO)₂ [bis(acetylacetonato)dicarbonylruthenium] on a layer of each inhibitor on amorphous Si₃N₄ with 4.3 NH₂ and 4.3 NH per nm²", "what_changes": "the inhibitor"}], "method": {"slab": "The slab was cut from a glass that learned NEP potentials quenched from the melt, and that r²SCAN+rVV10 relaxed to zero stress. Its lower part is held, and the cut bonds there are capped with H. The learned PET-MAD-S 1.6 annealed both the glass and the slab's top, and r²SCAN+rVV10 then chose among several forms. Learned potentials proposed the layer's packing. For this record DFT relaxed all but the 39 held atoms of the slab's 149 (Si₃₁C₂₀H₄₈N₄₂O₈), in a periodic cell of 10.73 by 10.87 Å at 87° (1.16 nm²) that is 32.5 Å high. Those atoms and that height are the full layer's.", "dft": "Plane-wave PAW DFT, with a cutoff of 540 eV (around which the plane waves fade out), the Γ point alone, Gaussian smearing of 0.01 eV and a dipole correction. Each gas is one molecule in a box, at the same cutoff. Structures were converged on r²SCAN+rVV10's own forces, to 0.05 eV/Å, or at worst 0.1, unless a doubt says otherwise, by our optimiser, in which a learned potential only chooses the next point. Each energy is then a single point with a search for lower electronic states, magnetic ones included. The values in HSE06-D3(BJ), optB88-vdW, rev-vdW-DF2 and ωB97M-V are such single points on r²SCAN+rVV10's structures, and not those methods' own minima or saddles.", "search": "The structures were proposed by the potential PET-MAD (PET-MAD-S 1.6, learned from r²SCAN without spin), with D3(BJ) added. For binding, the whole precursor was dropped on the layer from up to 32 starts, and the lowest were briefly annealed with the layer. A reaction's own start counts as bound too, unless the potential's way in to it has a hump that would hinder it. A lower start behind such a hump is noted, or listed as a reaction if it binds by over 1.8 eV. Each search's energies count from the lowest, in DFT, of a few forms of the layer alone, among them any lower one that it had itself made. These reactions were searched, unless a note says otherwise: the sort that is fastest on the clean face and up to two others, at the roomiest places that the layer leaves, and the likeliest of a few sorts of attack on the inhibitor. For each, the precursor was lowered into the layer from up to 32 starts, held with its bonds half made, and annealed. The lowest structures were climbed to saddles, or scanned along those bonds. Where the top was low, the precursor was also drawn back out by stages, to look for a higher point on its way in. DFT then converged the best path's top and its products, but didn't follow the path between them. A saddle has a negative curvature in DFT along the reacting bonds, and may have soft unstable motions besides. Where none was reached, the top is a structure that springs held, without the springs' energy, which can lie above or below the true saddle. Where the way in has a top too, the values are for the one whose free energy at 500 K is estimated to be higher, and each rate takes whichever is higher by its own method and temperature. One search or more was repeated with springs that keep the face's reacting atoms or the attacked inhibitor in place, as its first path had strayed. That can also bar a real path, such as one that pulls an atom out of the face. A second learned potential also annealed some of the best structures, and its structure is used where DFT found that clearly lower. A lower pose or path, or another reaction altogether, may exist.", "states": "All of these are r²SCAN+rVV10's, unless a key names another method. An atom's number is its place in the cell, and a bonded neighbour is any atom within about 1.3 times the sum of the covalent radii, which at a saddle can be a mere contact. Energies count from the surface before the step, with any arriving gas far away. A slab's gap and edges are those of the whole thin slab at its k-points, surface states and underside included, so they aren't the material's own. The dipole is the whole cell's, and is positive where its positive end is on top. The room above a site is the mean distance to the inhibitors' nearest heavy atom from points 1.5, 3 and 4.5 Å above it, each counted up to 6 Å. Positions are those of the precursor and the atoms that hold it, with the vacuum along +z.", "rates": "Rates are by transition-state theory, from each named method's energies on r²SCAN+rVV10's structures, with a value for each temperature. The spread is the range of the methods' logarithms. rev-vdW-DF2 and optB88-vdW are close kin, so their agreement shows little. Gases are ideal, with their translation, rigid rotation, symmetry number and spin. Estimated vibrations come from a rule of ours, which turns a gas's rigid motions into soft vibrations and is fitted to calculated ones, so their prefactors are only typical ones. On 919 calculated states, most of them outside that fit, it misses the free energy's thermal part by 12% on average (about 13-fold in a rate at 280 °C), and by far more with bulky ligands, so it's shifted to match a like calculated state where there is one. For a bulky precursor that is bonded or reacting on an insulator's layer, that shift instead comes from fits of ours to how tightly its structure is held, made on about 4,000 calculated states. With each face left out in turn, they miss those states' thermal part by 5% on average (about threefold in a rate at 250 °C). They're less sure in the most crowded states, and at a top that is no saddle. Every site is taken to cover 0.2 nm², to match the calculated one, to ignore its neighbours and to trap each molecule that strikes it while it's empty. Desorption follows from that by detailed balance. “At once” marks a constant over kT/h, about 10¹³ s⁻¹, where this theory fails and no spread is given. A reaction's rate is how fast an unreacted site is converted for good, if that were its only reaction. A product can fall back until its by-product leaves, or until a further step uses it up, which is assumed to take a second. Only the time that a site spends unreacted is counted, so a rate can exceed that step's. The rate includes the wait for a molecule, so it can't exceed the collisions, and methods that all reach that limit may still differ on the barrier. Tunnelling, other conformers and a weakly bound molecule's free gliding are left out, so the spread isn't the whole error. These are single steps on an ideal face, and not rates of growth."}, "known_errors": ["This method's transition states missed our check against measurements: r²SCAN+rVV10 put 18 of 19, mostly of small molecules on silicon and metals, lower against the gas than experiments do, and was off by 0.38 eV on average (76% of their mean size, or 3.7 decades in a rate at 250 °C), and rev-vdW-DF2 by 0.30 eV (59%). A second check judged r²SCAN+rVV10's mean errors by pass marks that we fixed beforehand. Its measurements are mostly of small molecules, and its desorptions mostly of weakly bound ones, near 200 K. The 55 free-energy barriers to desorption from metals were 22% off, mostly too high, which passes, but is no better than guessing one value for all (rev-vdW-DF2 was 30% off, mostly too low, and misses). Without Au and Ag r²SCAN+rVV10's error is 32%, which would miss. The 31 on bare oxides and graphite were 18% off, which passes (rev-vdW-DF2 was 29% off, and misses). The 20 prefactors of desorption were 1.5 decades off, mostly too high, which only just passes, but is no better than guessing one value for all. The 16 free-energy barriers to a first reaction on metals were 26% off, mostly too low, which misses (rev-vdW-DF2 was 26% off, mostly too low, and misses). The 14 free-energy barriers to a layer's decomposition on metals were 51% off, mostly too high, which misses, and is no better than guessing one value for all (rev-vdW-DF2 was 50% off, and misses). The worst was four times too high, in a perfect layer that left its fragments no free site, and 3 more layers gave no value. The 10 chances that a precursor reacts at a collision were 4.2 decades off, too high in 8, which misses, and is no better than guessing one value for all (rev-vdW-DF2 was 4.0 decades off, too high in 8, and misses). About half of those references are our estimates from the dose that saturates a face, whereas the calculation is for its best site. The 12 chances that H₂ or CH₄ reacts at a collision with a metal were 1.6 decades off, too high in 12, which passes (rev-vdW-DF2 was 1.0 decades off, too high in 10, and passes). The 43 full layers' densities were 27% off, which misses. On metals the outcome was right for 42 of 43 molecules that react on heating, and 18 of 27 that leave whole, which misses. Another 5 of its slowest cases hadn't ended. No rate was checked for a precursor of Mo, Ru or Hf, on a native oxide, or for any precursor on a layer.", "The layer is one packing in a small periodic cell, on an ideal slab, and a missing molecule repeats in every cell. A real layer has a range of gaps, and boundaries and dirt, and can spread aside to make room. A co-reactant can also change it, as by hydrolysing a silane's remaining ligands. So these numbers don't say whether a real film grows. No barrier in a layer has been checked against a measurement.", "Forty cases on layers were searched again, from another seed and with twice the effort. In r²SCAN+rVV10, 76 bound states moved by 0.06 eV on average (5% of the binding), and three were lower by 0.2 to 0.9 eV. 126 reactions' tops moved by 0.15 eV (13% of their mean distance from the gas's level): 12 were lower by 0.2 to 1.3 eV, and 14 higher by 0.2 to 1.0. So the fastest rate at 250 °C moved over a hundredfold on 17 of 75 faces. Both searches share their potentials and their rules for sites, and can miss the same path.", "Outside the rates, energies are electronic ones, extrapolated to no smearing, with no zero-point, thermal or entropy terms and no spin–orbit coupling. They hold for this slab and coverage, and the slab's size wasn't varied for this case.", "These are calculated steps on ideal slabs, and no forecast of whether or where a film grows, even where the methods agree. A rule that we built on such steps called 22 of 50 published cases of selective deposition rightly (44%), where always saying “no selectivity” gets 25.", "The Si₃N₄ slab isn't in its lowest form. The values here count from the slab as it was prepared, unless they say otherwise."], "doubts": ["This is one patch of 1.2 nm² of one glass, whose sites differ from each other and from other patches'. Its top has tetrahedra that share an edge, which may be unusually reactive."], "on_the_full_layer": {"doubts": ["Some of these results are doubtful; see the notes after them."], "the_layer_alone": {"room_above_the_roomiest_site_Å": 2.3, "gap_eV": {"r²SCAN+rVV10": 2.79, "HSE06-D3(BJ)": 3.81}, "band_edges_from_the_vacuum_eV": {"r²SCAN+rVV10": {"highest_filled": -5.1, "lowest_empty": -2.31}, "HSE06-D3(BJ)": {"highest_filled": -5.69, "lowest_empty": -1.87}}, "dipole_e_Å": 0.11}, "binding": {"doubts": ["Some of these results are doubtful; see the notes after them."], "value": {"quantity": "adsorption energy of the whole precursor, which is negative where it binds", "eV": {"r²SCAN+rVV10": -0.9, "HSE06-D3(BJ)": -0.89, "optB88-vdW": -1.17, "rev-vdW-DF2": -0.8, "ωB97M-V": -0.96}, "agreement": "The slab's 5 methods with dispersion agree on the sign, and span 0.37 eV, or 41% of r²SCAN+rVV10's value."}, "held_by": "no bond or hydrogen bond, going by distances", "shortest_distances_Å": {"its O to an inhibitor's H": 2.33}, "height_of_its_Ru_above_the_undisturbed_layer's_highest_heavy_atom_Å": 2.4, "bader_charge_of_the_bound_molecule_e": -0.01, "notes_on_the_results": {"doubts": ["The bound precursor comes within 2.6 Å of its periodic image, so its energy includes that contact."]}}, "reactions": [{"sort": "exchange of its acac with the face's N–H", "equation": "N–H* + Ru(acac)₂(CO)₂ → N–Ru(acac)(CO)₂* + Hacac"}, {"sort": "a reaction in which the face's Si–N bond parts", "equation": "Ru(acac)₂(CO)₂ → RuC₁₂H₁₄O₆*, with new covalent bonds"}, {"sort": "loss of its CO to the gas", "equation": "Ru(acac)₂(CO)₂ → Ru(acac)₂(CO)* + CO"}, {"sort": "an attack at a lone pair of the inhibitor's O", "equation": "[C₅H₇O₂]* + Ru(acac)₂(CO)₂ → [C₅H₇O₂]Ru(acac)₂(CO)* + CO", "outcome": "DFT converged a saddle, which in the learned potential leads from the whole precursor to the products. On the way in between the inhibitors, the potential found no hump that lay above both its own top of the reaction and a level 1.1 eV under the gas.", "values": [{"quantity": "energy of the saddle, from the layer and the gas apart", "eV": {"r²SCAN+rVV10": 1.34, "HSE06-D3(BJ)": 1.03, "optB88-vdW": 1.0, "rev-vdW-DF2": 1.41, "ωB97M-V": 0.81}, "agreement": "The slab's 5 methods with dispersion agree on the sign, and span 0.60 eV, or 45% of r²SCAN+rVV10's value."}, {"quantity": "barrier, from the bound precursor to the saddle", "eV": {"r²SCAN+rVV10": 2.24, "HSE06-D3(BJ)": 1.93, "optB88-vdW": 2.17, "rev-vdW-DF2": 2.21, "ωB97M-V": 1.77}, "agreement": "The slab's 5 methods with dispersion span 0.47 eV, or 21% of r²SCAN+rVV10's value."}, {"quantity": "reaction energy with all the products on the surface, from the layer and the gas apart", "eV": {"r²SCAN+rVV10": 0.55, "HSE06-D3(BJ)": 0.38, "optB88-vdW": 0.25, "rev-vdW-DF2": 0.68, "ωB97M-V": 0.03}, "agreement": "The slab's 5 methods with dispersion agree on the sign, and span 0.65 eV, or 118% of r²SCAN+rVV10's value."}, {"quantity": "reaction energy with its last product in the gas, from the layer and the gas apart", "eV": {"r²SCAN+rVV10": 0.66, "HSE06-D3(BJ)": 0.47, "optB88-vdW": 0.39, "rev-vdW-DF2": 0.73, "ωB97M-V": 0.15}, "agreement": "The slab's 5 methods with dispersion agree on the sign, and span 0.58 eV, or 88% of r²SCAN+rVV10's value."}], "notes": ["HSE06-D3(BJ)'s values are less sure, since the program warned of the reaction's top (dispersion reference change)."], "states": [{"state": "the reaction's top", "energy_eV": 1.34, "lengths_Å": {"Ru150–O110": 3.25, "Ru150–C179": 3.2}, "height_of_its_Ru_above_the_undisturbed_layer's_highest_heavy_atom_Å": 2.8, "bonded_neighbours_Å": {"O110": "C109 1.23", "Ru150": "C181 1.76, O167 2.02, O171 2.03, O153 2.04, O157 2.04", "C179": "O180 1.13"}, "bader_charges_e": {"O110": -1.2, "Ru150": 1.35, "C179": 1.22}, "gap_eV": {"r²SCAN+rVV10": 1.72, "HSE06-D3(BJ)": 3.18}, "dipole_e_Å": -0.38}, {"state": "the products on the surface", "energy_eV": 0.55, "lengths_Å": {"Ru150–O110": 2.16, "Ru150–C179": 4.25}, "height_of_its_Ru_above_the_undisturbed_layer's_highest_heavy_atom_Å": 2.1, "bonded_neighbours_Å": {"O110": "C109 1.25, Ru150 2.16", "Ru150": "C181 1.80, O167 2.04, O171 2.05, O153 2.05, O157 2.06, O110 2.16", "C179": "O180 1.13"}, "bader_charges_e": {"O110": -1.2, "Ru150": 1.42, "C179": 1.2}, "gap_eV": {"r²SCAN+rVV10": 1.47, "HSE06-D3(BJ)": 2.88}, "dipole_e_Å": -0.5}, {"state": "the surface without what leaves", "energy_eV": 0.66, "lengths_Å": {"Ru150–O110": 2.17}, "height_of_its_Ru_above_the_undisturbed_layer's_highest_heavy_atom_Å": 2.3, "bonded_neighbours_Å": {"O110": "C109 1.25, Ru150 2.17", "Ru150": "C181 1.80, O157 2.04, O153 2.04, O167 2.06, O171 2.06, O110 2.17"}, "bader_charges_e": {"O110": -1.19, "Ru150": 1.41}, "gap_eV": {"r²SCAN+rVV10": 1.37, "HSE06-D3(BJ)": 2.8}, "dipole_e_Å": -0.65}], "positions_Å": {"the reaction's top": "C109 -0.76 0.25 17.04; O110 -1.11 -0.32 18.07; Ru150 -2.11 -1.72 20.83; C151 -6.25 -1.64 21.94; C152 -4.98 -2.07 21.26; O153 -4.02 -1.26 21.38; C154 -4.96 -3.30 20.58; C155 -3.89 -3.84 19.85; C156 -4.07 -5.16 19.16; O157 -2.73 -3.33 19.72; H158 -6.48 -0.61 21.67; H159 -6.08 -1.64 23.02; H160 -7.10 -2.28 21.72; H161 -5.87 -3.88 20.59; H162 -3.56 -5.93 19.74; H163 -5.11 -5.44 19.06; H164 -3.59 -5.14 18.17; C165 1.91 -1.64 19.41; C166 0.70 -1.27 20.20; O167 -0.27 -2.08 20.07; C168 0.71 -0.08 20.95; C169 -0.38 0.51 21.60; C170 -0.20 1.83 22.29; O171 -1.57 0.05 21.66; H172 1.65 -1.55 18.35; H173 2.77 -1.00 19.61; H174 2.17 -2.68 19.60; H175 1.64 0.46 20.98; H176 -0.87 2.57 21.85; H177 -0.48 1.74 23.34; H178 0.83 2.20 22.22; C179 -3.00 1.02 19.46; O180 -2.67 2.10 19.36; C181 -1.81 -2.68 22.28; O182 -1.61 -3.31 23.24"}}], "rates": {"celsius": [150, 250, 350], "gas_pressure_Pa": 10, "log10_collisions_with_a_site_per_second": [4.1, 4.1, 4.0], "the_whole_molecule": {"vibrations": "estimated", "entropy_of_adsorption_J_per_mol_K_at_250_C_and_1_bar": -208, "desorption": {"log10_prefactor_per_second_at_250_C": 18.7, "arrhenius_activation_energy_eV_at_250_C": {"r²SCAN+rVV10": 0.79, "rev-vdW-DF2": 0.69, "optB88-vdW": 1.05, "HSE06-D3(BJ)": 0.78, "ωB97M-V": 0.85}, "log10_rate_constant_per_second": {"r²SCAN+rVV10": [9.3, 11.1, 12.3], "rev-vdW-DF2": [10.5, 12.1, "at once"], "optB88-vdW": [6.1, 8.6, 10.2], "HSE06-D3(BJ)": [9.4, 11.2, 12.4], "ωB97M-V": [8.6, 10.6, 11.8], "spread": [4.4, 3.5, null]}}, "log10_share_of_sites_taken_if_it_did_not_react": {"r²SCAN+rVV10": [-5.2, -7.1, -8.3], "rev-vdW-DF2": [-6.4, -8.0, -9.1], "optB88-vdW": [-2.0, -4.5, -6.1], "HSE06-D3(BJ)": [-5.2, -7.1, -8.3], "ωB97M-V": [-4.5, -6.5, -7.8], "spread": [4.4, 3.5, 3.0]}}, "reactions": [{"equation": "N–H* + Ru(acac)₂(CO)₂ → N–Ru(acac)(CO)₂* + Hacac"}, {"equation": "Ru(acac)₂(CO)₂ → RuC₁₂H₁₄O₆*, with new covalent bonds"}, {"equation": "Ru(acac)₂(CO)₂ → Ru(acac)₂(CO)* + CO"}, {"equation": "[C₅H₇O₂]* + Ru(acac)₂(CO)₂ → [C₅H₇O₂]Ru(acac)₂(CO)* + CO, where the inhibitor's group is in square brackets", "vibrations": "estimated", "over_its_transition_state_from_the_bound_molecule": {"log10_prefactor_per_second_at_250_C": 11.9, "arrhenius_activation_energy_eV_at_250_C": {"r²SCAN+rVV10": 2.2, "rev-vdW-DF2": 2.18, "optB88-vdW": 2.13, "HSE06-D3(BJ)": 1.89, "ωB97M-V": 1.73}, "log10_rate_constant_per_second": {"r²SCAN+rVV10": [-14.3, -9.3, -5.9], "rev-vdW-DF2": [-14.0, -9.1, -5.7], "optB88-vdW": [-13.5, -8.7, -5.3], "HSE06-D3(BJ)": [-10.6, -6.3, -3.4], "ωB97M-V": [-8.7, -4.8, -2.1], "spread": [5.6, 4.5, 3.8]}}, "log10_reverse_rate_constant_per_second": {"r²SCAN+rVV10": [4.1, 5.8, 7.0], "rev-vdW-DF2": [4.7, 6.3, 7.5], "optB88-vdW": [4.5, 6.2, 7.3], "HSE06-D3(BJ)": [5.7, 7.1, 8.1], "ωB97M-V": [4.2, 5.9, 7.1], "spread": [1.6, 1.3, 1.1]}, "desorption_of_its_by_product": "at once", "log10_chance_that_a_colliding_molecule_reacts_before_it_leaves": {"r²SCAN+rVV10": [-23.6, -20.4, -18.2], "rev-vdW-DF2": [-24.5, -21.1, -18.8], "optB88-vdW": [-19.6, -17.2, -15.5], "HSE06-D3(BJ)": [-20.0, -17.5, -15.7], "ωB97M-V": [-17.3, -15.3, -13.9], "spread": [7.2, 5.8, 4.9]}, "log10_rate_per_site_per_second_if_it_were_the_only_reaction": {"r²SCAN+rVV10": [-19.5, -16.4, -14.2], "rev-vdW-DF2": [-20.4, -17.1, -14.8], "optB88-vdW": [-15.5, -13.1, -11.5], "HSE06-D3(BJ)": [-15.8, -13.4, -11.7], "ωB97M-V": [-13.2, -11.2, -9.9], "spread": [7.2, 5.9, 4.9]}}]}, "notes_on_the_results": {"doubts": ["D3's coefficients for Ru switch near these structures, by a step of about 0.13 eV for each such atom, so HSE06-D3(BJ)'s values are less sure."]}}, "on_the_layer_with_one_molecule_missing": {"doubts": ["Some of these results are doubtful; see the notes after them."], "the_layer_alone": {"room_above_the_roomiest_site_Å": 3.8, "gap_eV": {"r²SCAN+rVV10": 2.86, "HSE06-D3(BJ)": 3.88}, "band_edges_from_the_vacuum_eV": {"r²SCAN+rVV10": {"highest_filled": -5.27, "lowest_empty": -2.4}, "HSE06-D3(BJ)": {"highest_filled": -5.87, "lowest_empty": -1.99}}, "dipole_e_Å": 0.0}, "binding": {"doubts": ["Some of these results are doubtful; see the notes after them."], "value": {"quantity": "adsorption energy of the whole precursor, which is negative where it binds", "eV": {"r²SCAN+rVV10": -0.87, "HSE06-D3(BJ)": -0.81, "optB88-vdW": -1.18, "rev-vdW-DF2": -0.74, "ωB97M-V": -1.0}, "agreement": "The slab's 5 methods with dispersion agree on the sign, and span 0.44 eV, or 51% of r²SCAN+rVV10's value."}, "held_by": "hydrogen bonding of its O to the face's H", "shortest_distances_Å": {"its O to the face's H": 2.21}, "height_of_its_Ru_above_the_undisturbed_layer's_highest_heavy_atom_Å": 1.0, "bader_charge_of_the_bound_molecule_e": -0.02, "notes_on_the_results": {"doubts": ["The bound precursor comes within 2.4 Å of its periodic image, so its energy includes that contact."]}}, "reactions": [{"sort": "exchange of its acac with the face's N–H", "equation": "N–H* + Ru(acac)₂(CO)₂ → N–Ru(acac)(CO)₂* + Hacac"}, {"sort": "a reaction in which the face's Si–N bond parts", "equation": "Ru(acac)₂(CO)₂ → RuC₁₂H₁₄O₆*, with new covalent bonds"}, {"sort": "loss of its CO to the gas", "equation": "Ru(acac)₂(CO)₂ → Ru(acac)₂(CO)* + CO"}, {"sort": "an attack at a lone pair of the inhibitor's O", "equation": "[C₅H₇O₂]* + Ru(acac)₂(CO)₂ → [C₅H₇O₂]Ru(acac)₂(CO)* + CO", "outcome": "DFT converged a saddle, which in the learned potential leads from the whole precursor to the products. On the way in between the inhibitors, the potential found no hump that lay above both its own top of the reaction and a level 1.1 eV under the gas.", "values": [{"quantity": "energy of the saddle, from the layer and the gas apart", "eV": {"r²SCAN+rVV10": 1.41, "HSE06-D3(BJ)": 1.39, "optB88-vdW": 1.07, "rev-vdW-DF2": 1.52, "ωB97M-V": 0.98}, "agreement": "The slab's 5 methods with dispersion agree on the sign, and span 0.54 eV, or 38% of r²SCAN+rVV10's value."}, {"quantity": "barrier, from the bound precursor to the saddle", "eV": {"r²SCAN+rVV10": 2.28, "HSE06-D3(BJ)": 2.2, "optB88-vdW": 2.26, "rev-vdW-DF2": 2.26, "ωB97M-V": 1.98}, "agreement": "The slab's 5 methods with dispersion span 0.30 eV, or 13% of r²SCAN+rVV10's value."}, {"quantity": "reaction energy with all the products on the surface, from the layer and the gas apart", "eV": {"r²SCAN+rVV10": 0.26, "HSE06-D3(BJ)": 0.26, "optB88-vdW": -0.04, "rev-vdW-DF2": 0.39, "ωB97M-V": -0.14}, "agreement": "The slab's 5 methods with dispersion disagree on the sign, and span 0.53 eV, or 204% of r²SCAN+rVV10's value."}, {"quantity": "reaction energy with its last product in the gas, from the layer and the gas apart", "eV": {"r²SCAN+rVV10": 0.57, "HSE06-D3(BJ)": 0.51, "optB88-vdW": 0.32, "rev-vdW-DF2": 0.63, "ωB97M-V": 0.18}, "agreement": "The slab's 5 methods with dispersion agree on the sign, and span 0.45 eV, or 79% of r²SCAN+rVV10's value."}], "notes": ["HSE06-D3(BJ)'s values are less sure, since the program warned of the reaction's top (dispersion reference change)."], "states": [{"state": "the reaction's top", "energy_eV": 1.41, "lengths_Å": {"Ru139–O113": 2.11, "Ru139–C168": 2.49}, "height_of_its_Ru_above_the_undisturbed_layer's_highest_heavy_atom_Å": 1.7, "bonded_neighbours_Å": {"O113": "C112 1.26, Ru139 2.11", "Ru139": "C170 1.78, C168 2.49, O160 2.02, O146 2.08, O156 2.09, O113 2.11", "C168": "O169 1.13, Ru139 2.49"}, "bader_charges_e": {"O113": -1.16, "Ru139": 1.39, "C168": 1.18}, "gap_eV": {"r²SCAN+rVV10": 2.16, "HSE06-D3(BJ)": 3.22}, "dipole_e_Å": 0.01}, {"state": "the products on the surface", "energy_eV": 0.26, "lengths_Å": {"Ru139–O113": 2.06, "Ru139–C168": 6.01}, "height_of_its_Ru_above_the_undisturbed_layer's_highest_heavy_atom_Å": 2.3, "bonded_neighbours_Å": {"O113": "C112 1.26, Ru139 2.06", "Ru139": "C170 1.82, O160 2.02, O156 2.04, O146 2.05, O113 2.06, O142 2.08", "C168": "O169 1.13"}, "bader_charges_e": {"O113": -1.17, "Ru139": 1.48, "C168": 1.19}, "gap_eV": {"r²SCAN+rVV10": 1.7, "HSE06-D3(BJ)": 2.75}, "dipole_e_Å": -0.18}, {"state": "the surface without what leaves", "energy_eV": 0.57, "lengths_Å": {"Ru139–O113": 2.06}, "height_of_its_Ru_above_the_undisturbed_layer's_highest_heavy_atom_Å": 2.2, "bonded_neighbours_Å": {"O113": "C112 1.26, Ru139 2.06", "Ru139": "C170 1.82, O160 2.02, O156 2.04, O146 2.05, O113 2.06, O142 2.08"}, "bader_charges_e": {"O113": -1.17, "Ru139": 1.47}, "gap_eV": {"r²SCAN+rVV10": 1.79, "HSE06-D3(BJ)": 2.84}, "dipole_e_Å": -0.13}], "positions_Å": {"the reaction's top": "C112 0.00 -0.27 16.92; O113 0.04 -1.24 17.73; Ru139 1.48 -1.56 19.24; C140 5.06 1.73 19.88; C141 3.67 1.17 19.72; O142 3.49 0.28 18.86; C143 2.63 1.71 20.52; C144 1.30 1.31 20.48; C145 0.27 2.12 21.22; O146 0.80 0.30 19.87; H147 5.74 0.91 20.15; H148 5.13 2.51 20.64; H149 5.41 2.12 18.93; H150 2.87 2.55 21.16; H151 0.70 3.01 21.69; H152 -0.51 2.43 20.52; H153 -0.21 1.50 21.97; C154 3.00 -5.60 18.66; C155 2.86 -4.21 19.20; O156 1.95 -3.51 18.65; C157 3.71 -3.80 20.24; C158 3.67 -2.57 20.92; C159 4.65 -2.32 22.03; O160 2.85 -1.63 20.72; H161 3.76 -6.18 19.19; H162 2.04 -6.13 18.74; H163 3.25 -5.57 17.60; H164 4.46 -4.51 20.56; H165 5.53 -2.96 21.96; H166 4.95 -1.27 22.02; H167 4.16 -2.51 22.99; C168 2.77 -1.66 17.12; O169 2.87 -2.09 16.07; C170 0.20 -2.28 20.25; O171 -0.62 -2.78 20.89"}}], "rates": {"celsius": [150, 250, 350], "gas_pressure_Pa": 10, "log10_collisions_with_a_site_per_second": [4.1, 4.1, 4.0], "the_whole_molecule": {"vibrations": "estimated", "entropy_of_adsorption_J_per_mol_K_at_250_C_and_1_bar": -208, "desorption": {"log10_prefactor_per_second_at_250_C": 18.7, "arrhenius_activation_energy_eV_at_250_C": {"r²SCAN+rVV10": 0.76, "rev-vdW-DF2": 0.62, "optB88-vdW": 1.07, "HSE06-D3(BJ)": 0.69, "ωB97M-V": 0.89}, "log10_rate_constant_per_second": {"r²SCAN+rVV10": [9.7, 11.4, 12.6], "rev-vdW-DF2": [11.3, 12.7, "at once"], "optB88-vdW": [5.9, 8.4, 10.0], "HSE06-D3(BJ)": [10.4, 12.0, 13.1], "ωB97M-V": [8.1, 10.1, 11.5], "spread": [5.4, 4.3, null]}}, "log10_share_of_sites_taken_if_it_did_not_react": {"r²SCAN+rVV10": [-5.6, -7.3, -8.5], "rev-vdW-DF2": [-7.1, -8.6, -9.6], "optB88-vdW": [-1.8, -4.3, -6.0], "HSE06-D3(BJ)": [-6.3, -8.0, -9.1], "ωB97M-V": [-4.0, -6.1, -7.5], "spread": [5.3, 4.3, 3.6]}}, "reactions": [{"equation": "N–H* + Ru(acac)₂(CO)₂ → N–Ru(acac)(CO)₂* + Hacac"}, {"equation": "Ru(acac)₂(CO)₂ → RuC₁₂H₁₄O₆*, with new covalent bonds"}, {"equation": "Ru(acac)₂(CO)₂ → Ru(acac)₂(CO)* + CO"}, {"equation": "[C₅H₇O₂]* + Ru(acac)₂(CO)₂ → [C₅H₇O₂]Ru(acac)₂(CO)* + CO, where the inhibitor's group is in square brackets", "vibrations": "estimated", "over_its_transition_state_from_the_bound_molecule": {"log10_prefactor_per_second_at_250_C": 12.1, "arrhenius_activation_energy_eV_at_250_C": {"r²SCAN+rVV10": 2.24, "rev-vdW-DF2": 2.22, "optB88-vdW": 2.22, "HSE06-D3(BJ)": 2.16, "ωB97M-V": 1.94}, "log10_rate_constant_per_second": {"r²SCAN+rVV10": [-14.5, -9.4, -6.0], "rev-vdW-DF2": [-14.3, -9.3, -5.8], "optB88-vdW": [-14.3, -9.2, -5.8], "HSE06-D3(BJ)": [-13.6, -8.7, -5.3], "ωB97M-V": [-11.0, -6.6, -3.6], "spread": [3.5, 2.8, 2.4]}}, "log10_reverse_rate_constant_per_second": {"r²SCAN+rVV10": [-1.6, 1.0, 2.8], "rev-vdW-DF2": [-1.4, 1.2, 2.9], "optB88-vdW": [-1.1, 1.4, 3.1], "HSE06-D3(BJ)": [-1.3, 1.2, 2.9], "ωB97M-V": [-1.2, 1.3, 3.0], "spread": [0.5, 0.4, 0.3]}, "desorption_of_its_by_product": {"log10_prefactor_per_second_at_250_C": 13.6, "arrhenius_activation_energy_eV_at_250_C": {"r²SCAN+rVV10": 0.24, "rev-vdW-DF2": 0.17, "optB88-vdW": 0.29, "HSE06-D3(BJ)": 0.18, "ωB97M-V": 0.25}, "log10_rate_constant_per_second": {"r²SCAN+rVV10": [10.7, 11.3, 11.6], "rev-vdW-DF2": [11.6, 12.0, 12.2], "optB88-vdW": [10.2, 10.8, 11.3], "HSE06-D3(BJ)": [11.4, 11.9, 12.1], "ωB97M-V": [10.6, 11.2, 11.5], "spread": [1.4, 1.2, 0.9]}}, "log10_chance_that_a_colliding_molecule_reacts_before_it_leaves": {"r²SCAN+rVV10": [-24.2, -20.9, -18.6], "rev-vdW-DF2": [-25.6, -22.0, -19.5], "optB88-vdW": [-20.2, -17.6, -15.8], "HSE06-D3(BJ)": [-24.0, -20.7, -18.4], "ωB97M-V": [-19.1, -16.7, -15.1], "spread": [6.5, 5.3, 4.4]}, "log10_rate_per_site_per_second_if_it_were_the_only_reaction": {"r²SCAN+rVV10": [-20.1, -16.8, -14.5], "rev-vdW-DF2": [-21.5, -17.9, -15.4], "optB88-vdW": [-16.1, -13.5, -11.8], "HSE06-D3(BJ)": [-19.9, -16.6, -14.4], "ωB97M-V": [-15.0, -12.7, -11.0], "spread": [6.5, 5.2, 4.4]}}]}, "notes_on_the_results": {"doubts": ["D3's coefficients for Ru switch near these structures, by a step of about 0.12 eV for each such atom, so HSE06-D3(BJ)'s values are less sure."]}}, "run_times": ["annealing of the layer with the learned potential PET-MAD and D3(BJ), 2 runs (138 to 149 atoms): 452 to 806 s each on 16 vCPUs (AMD EPYC).", "search for the precursor's poses on the layer with the learned potential PET-MAD and D3(BJ), 2 runs (171 to 182 atoms): 1,176 to 1,313 s each on 16 vCPUs (AMD EPYC).", "search for the precursor's reaction in the layer with the learned potential PET-MAD and D3(BJ), 9 runs (171 to 182 atoms): 1,729 to 3,769 s each on 16 vCPUs (AMD EPYC, Intel Xeon).", "r²SCAN+rVV10 relaxation of a molecule in the DFT code, with the learned potential PET-MAD choosing the steps (33 atoms): 293 s on 16 vCPUs (AMD EPYC).", "r²SCAN+rVV10 single point of a molecule in the DFT code, with a search for lower electronic states (33 atoms): 55 s on 16 vCPUs (AMD EPYC).", "r²SCAN+rVV10 relaxation, with the learned potential PET-MAD choosing the steps, 15 runs (138 to 182 atoms): 25 to 204 s each on 16 vCPUs (AMD EPYC, Intel Xeon).", "anneals by molecular dynamics, and relaxations with a learned potential, and not DFT, 4 runs (171 to 182 atoms): 139 to 181 s each on one shared H100.", "r²SCAN+rVV10 single point, with a search for lower electronic states, 16 runs (138 to 182 atoms): 95 to 261 s each on 16 vCPUs (AMD EPYC, Intel Xeon).", "r²SCAN+rVV10 held relaxation, with the learned potential PET-MAD choosing the steps, 6 runs (171 to 182 atoms): 52 to 265 s each on 16 vCPUs (AMD EPYC, Intel Xeon).", "r²SCAN+rVV10 search for a saddle in the DFT code, with the learned potential PET-MAD choosing the steps, 4 runs (171 to 182 atoms): 144 to 346 s each on 16 vCPUs (AMD EPYC, Intel Xeon).", "r²SCAN+rVV10 relaxation of a molecule in the DFT code, with the learned potential PET-MAD choosing the steps (2 atoms): 14 s on 8 vCPUs (AMD EPYC).", "r²SCAN+rVV10 single point of a molecule in the DFT code, with a search for lower electronic states (2 atoms): 18 s on 8 vCPUs (AMD EPYC).", "rev-vdW-DF2 single point, with a search for lower electronic states, 2 runs (138 to 149 atoms): 56 to 60 s each on 16 vCPUs (AMD EPYC, Intel Xeon).", "optB88-vdW single point, with a search for lower electronic states, 2 runs (138 to 149 atoms): 56 to 65 s each on 16 vCPUs (AMD EPYC, Intel Xeon).", "HSE06-D3(BJ) single point, with a search for lower electronic states, 2 runs (138 to 149 atoms): 13 to 16 s each on one H200.", "ωB97M-V single point, with a search for lower electronic states, 2 runs (138 to 149 atoms): 30 to 36 s each on one H200.", "rev-vdW-DF2 single point of a molecule in the DFT code, with a search for lower electronic states (33 atoms): 26 s on 16 vCPUs (AMD EPYC).", "optB88-vdW single point of a molecule in the DFT code, with a search for lower electronic states (33 atoms): 89 s on 16 vCPUs (Intel Xeon).", "HSE06-D3(BJ) single point of a molecule in the DFT code, with a search for lower electronic states (33 atoms): 57 s on 16 vCPUs (AMD EPYC).", "ωB97M-V single point of a molecule in the DFT code, with a search for lower electronic states (33 atoms): 780 s on 16 vCPUs (Intel Xeon).", "rev-vdW-DF2 single point of a molecule in the DFT code, with a search for lower electronic states (2 atoms): 12 s on 8 vCPUs (AMD EPYC).", "optB88-vdW single point of a molecule in the DFT code, with a search for lower electronic states (2 atoms): 10 s on 8 vCPUs (AMD EPYC).", "HSE06-D3(BJ) single point of a molecule in the DFT code, with a search for lower electronic states (2 atoms): 11 s on 8 vCPUs (AMD EPYC).", "ωB97M-V single point of a molecule in the DFT code, with a search for lower electronic states (2 atoms): 28 s on 8 vCPUs (AMD EPYC).", "rev-vdW-DF2 single points on 7 structures in the DFT code, with a search for lower electronic states, 2 runs (171 to 182 atoms): 338 to 549 s each on 16 vCPUs (AMD EPYC, Intel Xeon).", "optB88-vdW single points on 7 structures in the DFT code, with a search for lower electronic states, 2 runs (171 to 182 atoms): 286 to 475 s each on 16 vCPUs (AMD EPYC).", "HSE06-D3(BJ) single points on 7 structures in the DFT code, with a search for lower electronic states, 2 runs (171 to 182 atoms): 1,666 to 2,514 s each on 16 vCPUs (Intel Xeon).", "ωB97M-V single points on 7 structures in the DFT code, with a search for lower electronic states, 2 runs (171 to 182 atoms): 5,754 to 11,684 s each on 16 vCPUs (AMD EPYC, Intel Xeon)."]}